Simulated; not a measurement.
{"formula": "PtIn", "space_group": "C2/m", "property": "surface energy and work function", "of": {"face": "(3 1 -3)", "termination": "In, with In at 0.16 Å and Pt5In at 0.35 Å beneath it as cut"}, "method": {"name": "r²SCAN on a slab", "program": "dft", "known_error": "In our r²SCAN tests, work functions were 0.2 eV too low on average and up to 0.7 (37 faces of 16 crystals), and five elements' mean surface energies within 21% of measurement; compounds' are untested."}, "notes": ["The surface stress is rough: in our test on one face of a metal, it went from 0.8 to 1.9 N/m with the mesh and the thickness.", "The slab is bare and stoichiometric. A learned potential (PET-OMat) chose its cut and starting positions, from which r²SCAN relaxed it. A reconstruction may have been missed, and no other thickness was tried.", "The values leave out spin–orbit coupling.", "The remaining notes are on the crystal's structure and ground state.", "A real form can lie above another if it is made at high pressure or temperature. DFT can also misrank two forms, as r²SCAN puts rutile above anatase, and hcp Co above bcc."], "caution": "The crystal's structure or ground state is in some doubt; see the notes after the results.", "values": {"surface_energy_J_per_m2": 1.08, "work_function_eV": 4.58, "tensile_surface_stress_averaged_over_directions_N_per_m": 1.7, "outer_atoms_move_out_from_slab_middle_A": {"In": 0.04}}, "structure": {"cell": {"a": 13.214, "b": 4.446, "c": 7.66, "beta": 123.1}, "sites": [["Pt", "2a", 0, 0, 0], ["Pt", "4i", 0.1088, 0, 0.4416], ["Pt", "4i", 0.2598, 0, 0.2617], ["In", "2d", 0, 0.5, 0.5], ["In", "4i", 0.1487, 0, 0.844], ["In", "4i", 0.3719, 0, 0.758]], "relaxed_in": "r²SCAN", "starting_structure": "a calculated one from the Materials Project", "slab": {"atoms": 50, "thickness_A": 11.1, "surface_cell": {"a": 9.39, "b": 9.57, "gamma": 71.5}}}, "ground_state": {"method": "r²SCAN", "program": "dft", "energy_above_hull_meV_per_atom": 54, "magnetic_order": "none"}, "notes_on_the_results": {"notes": ["The cut breaks 21.1 Pt–In (2.69 to 3.24 Å), 9.4 In–In (3.18 to 3.39 Å) and 7.0 Pt–Pt (2.86 to 2.98 Å) bonds per nm², for the two new faces together.", "The remaining notes are on the crystal's structure and ground state.", "The crystal lies 54 meV per atom above another structure of this formula, one from OQMD in space group P6_3/mmc."]}, "run_times": {"this_property": ["The learned potential PET-OMat, screening and relaxations of candidate slabs, 4 runs (at most 112 atoms): from 31 s (1 face) to 3.2 min (16 faces) on 16 vCPUs, summing to 5.7 min.", "r²SCAN relaxation in a fixed cell, 3 runs (50 atoms, cell with vacuum, 5 steps): from 6.5 min (20 k-points) to 22 min (16 k-points) on 16 vCPUs, summing to 41 min.", "r²SCAN single point, 6 runs: from 32 s (10 atoms, 1,080 k-points) to 3.9 min (50 atoms, 40 k-points, cell with vacuum) on 16 vCPUs (AMD EPYC), summing to 12 min.", "Together these used 16 vCPU-hours.", "These runs were for 3 cuts of its faces together."]}}